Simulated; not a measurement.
{"formula": "FeC6N2H4Br2", "space_group": "Pmc2_1", "property": "one free layer's structure and bands, and the energy to peel it off the crystal", "method": {"name": "r²SCAN+rVV10, with HSE06 for the gap that is marked so", "program": "dft", "known_error": "Layers with moments or a Hubbard U are all but untested against measurement, and in our tests of r²SCAN+rVV10 on others its exfoliation energies lay within the wide scatter of measurements for three crystals and 35% under the one measurement for a fourth, the gaps of 11 monolayers were on average a fifth narrower than tunnelling spectra give on a substrate (which itself narrows them), and the ionisation energies of three dichalcogenides were within 0.15 eV of the usual values on a substrate, so that with the narrow gaps their affinities came out 0.4 to 0.6 eV too large, while wide-gap BN's ionisation energy was 1.5 eV too small. Those tests were all without HSE06."}, "notes": ["The gap is called direct or indirect in the zone of the layer's magnetic cell.", "The layer's values leave out spin–orbit coupling.", "The free layer keeps the order of spins that it has within the crystal, and no other was tried.", "The shortest contact between the crystal's layers is H–H.", "The layer was relaxed with about 14 Å of vacuum between its images, keeping its symmetry, and wasn't tested for distortions or unstable vibrations. Its cell is converged to about 0.3% by its stress, with any steps made between relaxations in fixed cells.", "The space group and the ground state are the bulk crystal's, as are the sizes of the errors in the later notes, though their warnings about the method hold for the layer too.", "The remaining notes are on the crystal's structure and ground state.", "Without a U, the gap in r²SCAN+rVV10 of a compound with moments on an open d shell can be several times too narrow.", "r²SCAN+rVV10 can choose the wrong magnetic order, or give one to a crystal that really has none."], "caution": "Some of these results are doubtful; see the notes after them.", "values": {"exfoliation_energy_meV_per_Å2": 18.0, "exfoliation_energy_meV_per_atom": 36, "layer_band_gap_eV": 0.74, "layer_gap_is_direct": true, "layer_valence_top_at": "Γ", "layer_conduction_bottom_at": "Γ", "layer_band_gap_hse06_eV": 1.89, "layer_ionisation_energy_eV": 4.26, "layer_electron_affinity_eV": 3.52, "layer_magnetic_order": "antiferromagnetic", "layer_thickness_between_outermost_nuclei_Å": 9.3, "layer_strain_when_freed_percent": {"least": -0.1, "greatest": 2.0}, "layer_spacing_in_the_crystal_Å": 7.18, "shortest_contact_between_layers_Å": 2.3}, "structure": {"free_layer": {"layer_group_in_its_standard_setting": "pm2_1b", "cell": {"a": 7.374, "b": 16.471, "gamma": 90.0}, "columns": ["element", "x", "y", "height_Å", "moment_within_its_sphere_μB"], "atoms": [["Fe", 0.0, 0.5381, -1.079, -3.41], ["Fe", 0.5, 0.5381, -1.079, 3.41], ["Fe", 0.0, 0.0381, 1.079, -3.41], ["Fe", 0.5, 0.0381, 1.079, 3.41], ["C", 0.0, 0.3205, -3.582, -0.01], ["C", 0.5, 0.3205, -3.582, 0.01], ["C", 0.0, 0.3991, -3.084, 0.01], ["C", 0.5, 0.3991, -3.084, -0.01], ["C", 0.0, 0.2556, -2.705, 0.01], ["C", 0.5, 0.2556, -2.705, -0.01], ["C", 0.0, 0.273, -1.33, -0.01], ["C", 0.5, 0.273, -1.33, 0.01], ["C", 0.0, 0.3537, -0.903, 0.01], ["C", 0.5, 0.3537, -0.903, -0.01], ["C", 0.0, 0.2087, -0.397, 0.0], ["C", 0.5, 0.2087, -0.397, 0.0], ["C", 0.0, 0.7087, 0.397, 0.0], ["C", 0.5, 0.7087, 0.397, 0.0], ["C", 0.0, 0.8537, 0.903, 0.01], ["C", 0.5, 0.8537, 0.903, -0.01], ["C", 0.0, 0.773, 1.33, -0.01], ["C", 0.5, 0.773, 1.33, 0.01], ["C", 0.0, 0.7556, 2.705, 0.01], ["C", 0.5, 0.7556, 2.705, -0.01], ["C", 0.0, 0.8991, 3.084, 0.01], ["C", 0.5, 0.8991, 3.084, -0.01], ["C", 0.0, 0.8205, 3.582, -0.01], ["C", 0.5, 0.8205, 3.582, 0.01], ["N", 0.0, 0.4156, -1.766, -0.03], ["N", 0.5, 0.4156, -1.766, 0.03], ["N", 0.0, 0.653, -0.304, -0.02], ["N", 0.5, 0.653, -0.304, 0.02], ["N", 0.0, 0.153, 0.304, -0.02], ["N", 0.5, 0.153, 0.304, 0.02], ["N", 0.0, 0.9156, 1.766, -0.03], ["N", 0.5, 0.9156, 1.766, 0.03], ["H", 0.0, 0.3108, -4.652, 0.0], ["H", 0.5, 0.3108, -4.652, 0.0], ["H", 0.0, 0.4513, -3.74, 0.0], ["H", 0.5, 0.4513, -3.74, 0.0], ["H", 0.0, 0.1932, -3.045, 0.0], ["H", 0.5, 0.1932, -3.045, 0.0], ["H", 0.0, 0.869, -0.149, 0.0], ["H", 0.5, 0.869, -0.149, 0.0], ["H", 0.0, 0.369, 0.149, 0.0], ["H", 0.5, 0.369, 0.149, 0.0], ["H", 0.0, 0.6932, 3.045, 0.0], ["H", 0.5, 0.6932, 3.045, 0.0], ["H", 0.0, 0.9513, 3.74, 0.0], ["H", 0.5, 0.9513, 3.74, 0.0], ["H", 0.0, 0.8108, 4.652, 0.0], ["H", 0.5, 0.8108, 4.652, 0.0], ["Br", 0.25, 0.5759, -2.793, 0.0], ["Br", 0.75, 0.5759, -2.793, 0.0], ["Br", 0.25, 0.0011, -0.693, 0.0], ["Br", 0.75, 0.0011, -0.693, 0.0], ["Br", 0.25, 0.5011, 0.693, 0.0], ["Br", 0.75, 0.5011, 0.693, 0.0], ["Br", 0.25, 0.076, 2.793, 0.0], ["Br", 0.75, 0.076, 2.793, 0.0]], "relaxed_in": "r²SCAN+rVV10"}, "bulk_crystal": {"cell": {"a": 3.69, "b": 7.181, "c": 16.145}, "sites": [["Fe", "2a", 0, 0.1024, 0], ["C", "2a", 0, 0.1438, 0.3351], ["C", "2a", 0, 0.1616, 0.1857], ["C", "2a", 0, 0.2525, 0.2621], ["C", "2a", 0, 0.4476, 0.2646], ["C", "2a", 0, 0.4412, 0.1161], ["C", "2a", 0, 0.4592, 0.6898], ["N", "2a", 0, 0.0512, 0.3936], ["N", "2a", 0, 0.2538, 0.1139], ["H", "2a", 0, 0.0113, 0.1821], ["H", "2a", 0, 0.3088, 0.6872], ["H", "2a", 0, 0.488, 0.5569], ["H", "2a", 0, 0.521, 0.3232], ["Br", "2b", 0.5, 0.1222, 0.5585], ["Br", "2b", 0.5, 0.322, 0.9398]], "relaxed_in": "r²SCAN+rVV10", "starting_structure": "a measured one from the Crystallography Open Database"}}, "ground_state": {"method": "r²SCAN+rVV10", "program": "dft", "energy_above_hull_meV_per_atom": 243, "magnetic_order": "antiferromagnetic"}, "notes_on_the_results": {"notes": ["The layer changes its shape when it's freed, with atoms moving by up to 0.7 Å.", "Where the edges lie is less sure than the gap, since other valleys may come close.", "In HSE06, by the DFT code, at the same positions and without spin–orbit coupling, the layer's gap is 1.89 eV. The crystal's gap in HSE06 is 2.32 eV.", "The cell given is the layer's magnetic one, with 2 times the area of its chemical cell."]}, "run_times": {"this_property": ["r²SCAN+rVV10 single point, 12 runs (60 atoms, spin-polarised): from 76 s (10 k-points, cell with vacuum) to 2.1 min (60 k-points) on 16 vCPUs (AMD EPYC), summing to 20 min.", "r²SCAN+rVV10 relaxation in a fixed cell, 7 runs (60 atoms, spin-polarised): from 2.0 min (10 k-points, cell with vacuum, 6 steps) to 5.6 min (10 k-points, cell with vacuum, 15 steps) on 16 vCPUs (AMD EPYC), summing to 28 min.", "r²SCAN+rVV10 single point with band energies, 2 runs (60 atoms, 10 k-points, spin-polarised, cell with vacuum): 3.4 min (bands at 26 k-points) and 3.9 min (bands at 25 k-points) on 16 vCPUs (AMD EPYC).", "HSE06 single point with band energies, 2 runs (60 atoms, spin-polarised): 1.8 min (12 k-points, bands at 1 k-point) and 5.6 min (3 k-points, bands at 3 k-points, cell with vacuum) on 32 vCPUs (AMD EPYC).", "Together these used 19 vCPU-hours."]}}